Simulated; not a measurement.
{"formula": "NaNpTiO6", "space_group": "P-31c", "property": "electric field gradients and quadrupole couplings", "method": {"name": "r²SCAN", "program": "dft", "known_error": "In our tests on 74 crystals, 83 quadrupole couplings of various elements lay typically 10% from the measured ones, and within 25% four times in five, though small ones can be far off."}, "notes": ["The gradients are for atoms at rest. Vzz is the tensor's principal value of largest size. A coupling is the size of eQVzz/h, for the isotope's tabulated quadrupole moment Q (Stone, IAEA, INDC(NDS)-0833, 2021). The gradients are calculated with harder PAW data than usual, which can change the gradients at elements other than Np by about a tenth.", "Spin–orbit coupling is left out, which can move the gradients at and beside Np. In our tests it moved some heavy elements' by next to nothing, and Bi's in Bi₂Se₃ by over half.", "The remaining notes are on the crystal's structure and ground state.", "Where empty 5f levels set the gap, that in r²SCAN can be far narrower than a hybrid functional's, and we haven't tested it against measurement.", "With spin–orbit coupling a gap in r²SCAN is usually too narrow, so it needn't be nearer the real one than the gap without."], "values": {"sites": {"Na": {"Vzz_1e21_V_per_m2": 0.005, "asymmetry": 0.0, "isotope": "23Na", "quadrupole_coupling_size_MHz": 0.013, "highest_NQR_line_MHz": 0.006}, "Np": {"Vzz_1e21_V_per_m2": 36.2, "asymmetry": 0.0, "Vzz_axis": "along c"}, "Ti": {"Vzz_1e21_V_per_m2": 1.14, "asymmetry": 0.0, "isotope": "49Ti", "quadrupole_coupling_size_MHz": 6.83, "highest_NQR_line_MHz": 1.46}, "O": {"Vzz_1e21_V_per_m2": 2.57, "asymmetry": 0.43, "isotope": "17O", "quadrupole_coupling_size_MHz": 1.59, "highest_NQR_line_MHz": 0.461}}}, "structure": {"cell": {"a": 5.359, "c": 9.863}, "sites": [["Na", "2b", 0, 0, 0], ["Np", "2c", "1/3", "2/3", 0.25], ["Ti", "2d", "2/3", "1/3", 0.25], ["O", "12i", 0.0062, 0.3768, 0.6443]], "relaxed_in": "r²SCAN", "starting_structure": "a calculated one from the Alexandria database"}, "ground_state": {"method": "r²SCAN", "program": "dft", "energy_above_hull_meV_per_atom": 99, "magnetic_order": "none"}, "run_times": {"this_property": ["r²SCAN single point with electric field gradients (18 atoms, 196 k-points, 800 eV cutoff): 56 s on 4 vCPUs (Intel Xeon)."]}}